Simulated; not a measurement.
{"formula": "LaNiSi3", "space_group": "I4mm", "property": "relaxed structure and formation energy", "method": {"name": "r²SCAN", "program": "dft", "known_error": "On alloys and other crystals with few anions or none in our tests, it missed measured formation enthalpies by 0.05 eV per atom and volumes by 1.5% on average. Its competing phases and elements may have used any of our builds. Put on one zero, their energies agreed within 0.13 meV per atom in nine of ten, but about one magnetic run in fifty ended in another state."}, "notes": ["A learned potential took the relaxation's first steps, and DFT finished it. No distortion of lower symmetry was looked for, except any that an order of spins or orbitals brings, so the crystal may be unstable against one.", "The hull is built from a list of measured and predicted phases of these elements, in the same method. Most of those were relaxed by a learned potential and then loosely by DFT, which in a few left the potential's cell as it was.", "In our tests the cohesive energies of 22 transition metals missed by 0.4 eV per atom on average, and a compound carries its elements' errors in proportion.", "The states at the Fermi level are averaged over about 0.1 eV.", "A label such as Si1 counts that element's sites, in the structure's order.", "The formation energy is relative to double hcp La, ferromagnetic fcc Ni and diamond Si."], "caution": "Some of these results are doubtful; see the notes after them.", "values": {"formation_energy_eV_per_atom": -0.667, "energy_above_hull_meV_per_atom": 1, "cohesive_energy_eV_per_atom": 5.18, "band_gap_eV": 0.0, "states_at_fermi_level_per_eV_per_atom": 0.21, "unenhanced_sommerfeld_coefficient_mJ_per_K2_per_mol_of_atoms": 0.49, "density_g_per_cm3": 5.52, "volume_Å3_per_atom": 16.95, "magnetic_order": "none", "dimensions_of_bonding": 3, "is_polar": true, "nearest_neighbours_Å": {"Ni–Si": 2.33, "La–Si": 3.12}, "neighbours": {"La": "12 Si (4 at 3.12, 4 at 3.13 and 4 at 3.22 Å) and 5 Ni (1 at 3.29 and 4 at 3.32 Å) [1 more Si at 3.86 Å]", "Ni": "5 Si (4 at 2.33 and 1 at 2.34 Å) and 5 La (1 at 3.29 and 4 at 3.32 Å)", "Si1": "1 Ni at 2.34 Å, 4 Si at 2.55 Å and 4 La at 3.12 Å", "Si2": "2 Ni at 2.33 Å, 2 Si at 2.55 Å and 4 La (2 at 3.13 and 2 at 3.22 Å) [4 more Si at 2.99 Å]"}, "lowest_mixture_of_other_formulas": [{"formula": "La3Ni3Si7", "space_group": "Amm2", "share_of_atoms": 0.867, "formation_energy_eV_per_atom": -0.771, "structure_is_from": "the Materials Project"}, {"formula": "Si", "share_of_atoms": 0.133}], "energy_above_that_mixture_meV_per_atom": 1}, "structure": {"cell": {"a": 4.224, "c": 9.497}, "sites": [["La", "2a", 0, 0, 0], ["Ni", "2a", 0, 0, 0.3469], ["Si", "2a", 0, 0, 0.5934], ["Si", "4b", 0, 0.5, 0.2437]], "relaxed_in": "r²SCAN", "before_relaxation": {"source": "a calculated one from the Open Quantum Materials Database", "space_group": "I4mm", "cell": {"a": 4.236, "c": 9.469}, "sites": [["La", "2a", 0, 0, 0], ["Ni", "2a", 0, 0, 0.3478], ["Si", "2a", 0, 0, 0.5945], ["Si", "4b", 0, 0.5, 0.2434]]}}, "notes_on_the_results": {"notes": ["Learned potentials relaxed some other structures of this formula and put them higher, and DFT didn't calculate them, so one may still be lower. The nearest is in space group Cmmm, and is estimated to lie about 30 meV per atom higher.", "The relaxed crystal is itself among the listed phases, one built by analogy with a form of LaCoSi₃.", "No lower state came from starting with parallel spins."]}, "run_times": {"relaxation_and_ground_state": ["The learned potential PET-OMat, first guess at the structure, which DFT may not use (5 atoms): 11 s on 4 vCPUs (AMD EPYC).", "r²SCAN single point, 5 runs (5 atoms): from 7 s (400 k-points, light settings) to 12 s (1,152 k-points) on 4 vCPUs (AMD EPYC), summing to 46 s.", "r²SCAN relaxation (5 atoms, 512 k-points, 5 steps): 13 s on 4 vCPUs (AMD EPYC).", "r²SCAN relaxation (5 atoms, 1,152 k-points, 4 steps): 8 s on 16 vCPUs (AMD EPYC).", "r²SCAN single point with band energies (5 atoms, 600 k-points, bands at 284 k-points): 17 s on 4 vCPUs (AMD EPYC).", "Together these used 7.9 vCPU-minutes."]}}